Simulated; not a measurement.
{"formula": "Ba3Ag3InTe6", "space_group": "Cmc2_1", "property": "electric field gradients and quadrupole couplings", "method": {"name": "r²SCAN+rVV10", "program": "dft", "known_error": "In our tests on 74 crystals, 83 quadrupole couplings of various elements lay typically 10% from the measured ones, and within 25% four times in five, though small ones can be far off."}, "notes": ["The gradients are for atoms at rest. Vzz is the tensor's principal value of largest size. A coupling is the size of eQVzz/h, for the isotope's tabulated quadrupole moment Q (Stone, IAEA, INDC(NDS)-0833, 2021). A site's number counts its element's sites in the structure's order.", "Spin–orbit coupling is left out, which can move the gradients at and beside In and Te. In our tests it moved some heavy elements' by next to nothing, and Bi's in Bi₂Se₃ by over half.", "The remaining notes are on the crystal's structure and ground state.", "r²SCAN+rVV10 puts Cu's and Ag's filled d levels too high, so such a compound's gap is typically 0.6 to 1.1 eV too narrow, and can close.", "With spin–orbit coupling a gap in r²SCAN+rVV10 is usually too narrow, so it needn't be nearer the real one than the gap without."], "caution": "Some of these results are doubtful; see the notes after them.", "values": {"sites": {"Ag1": {"Vzz_1e21_V_per_m2": 6.9, "asymmetry": 0.3}, "Ag2": {"Vzz_1e21_V_per_m2": 3.76, "asymmetry": 0.46}, "Ag3": {"Vzz_1e21_V_per_m2": -1.06, "asymmetry": 0.97}, "Ba1": {"Vzz_1e21_V_per_m2": 2.0, "asymmetry": 0.02, "isotope": "137Ba", "quadrupole_coupling_size_MHz": 11.4, "highest_NQR_line_MHz": 5.7}, "Ba2": {"Vzz_1e21_V_per_m2": 4.22, "asymmetry": 0.06, "isotope": "137Ba", "quadrupole_coupling_size_MHz": 24.1, "highest_NQR_line_MHz": 12.1}, "Ba3": {"Vzz_1e21_V_per_m2": 2.23, "asymmetry": 0.56, "isotope": "137Ba", "quadrupole_coupling_size_MHz": 12.7, "highest_NQR_line_MHz": 6.69}, "In": {"Vzz_1e21_V_per_m2": -2.71, "asymmetry": 0.8, "Vzz_axis": "at 27° to its shortest bond (to Te)", "isotope": "115In", "quadrupole_coupling_size_MHz": 50.6, "highest_NQR_line_MHz": 7.98}, "Te1": {"Vzz_1e21_V_per_m2": 32.3, "asymmetry": 0.05}, "Te2": {"Vzz_1e21_V_per_m2": 38.2, "asymmetry": 0.12}, "Te3": {"Vzz_1e21_V_per_m2": 21.8, "asymmetry": 0.29}, "Te4": {"Vzz_1e21_V_per_m2": -23.2, "asymmetry": 0.64}, "Te5": {"Vzz_1e21_V_per_m2": -26.5, "asymmetry": 0.94}, "Te6": {"Vzz_1e21_V_per_m2": -35.9, "asymmetry": 0.71}}}, "structure": {"cell": {"a": 4.578, "b": 28.007, "c": 13.353}, "sites": [["Ag", "4a", 0, 0.1757, 0], ["Ag", "4a", 0, 0.2692, 0.1817], ["Ag", "4a", 0, 0.2834, 0.6102], ["Ba", "4a", 0, 0.2971, 0.9037], ["Ba", "4a", 0, 0.3996, 0.2245], ["Ba", "4a", 0, 0.4206, 0.6186], ["In", "4a", 0, 0.0216, 0.4569], ["Te", "4a", 0, 0.0123, 0.6641], ["Te", "4a", 0, 0.0771, 0.9171], ["Te", "4a", 0, 0.1667, 0.2121], ["Te", "4a", 0, 0.1801, 0.6035], ["Te", "4a", 0, 0.2986, 0.3914], ["Te", "4a", 0, 0.4264, 0.8929]], "relaxed_in": "r²SCAN+rVV10", "starting_structure": "a calculated one from the Open Quantum Materials Database"}, "ground_state": {"method": "r²SCAN+rVV10", "program": "dft", "energy_above_hull_meV_per_atom": 0, "magnetic_order": "none"}, "notes_on_the_results": {"notes": ["By Löwdin's projections, In's p orbital along the axis of Vzz holds 0.59 electrons, and the two across it 0.58 each on average. These counts move charge from anions to cations, so they compare only between sites with like neighbours, and to about 0.03 electron. In our tests an imbalance of under 0.2 electron followed the gradient poorly.", "Where the asymmetry is near 1, Vzz's sign and axis say little.", "The remaining notes are on the crystal's structure and ground state.", "The ground state's band edges weren't searched for again with spin–orbit coupling, so its gap with that may be too wide."]}, "run_times": {"this_property": ["r²SCAN+rVV10 single point with electric field gradients (26 atoms, 60 k-points): 56 s on 16 vCPUs (AMD EPYC).", "r²SCAN+rVV10 single point (26 atoms, 60 k-points): 72 s on 16 vCPUs (AMD EPYC).", "Together these used 34 vCPU-minutes."]}}